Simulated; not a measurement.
{"formula": "V3O5", "space_group": "P2/c", "property": "vacancy", "of": {"defect": "V vacancy", "site": ["V", "4g", 0.1301, 0.495, 0.4082], "charge": 0}, "method": {"name": "r²SCAN+U (U = 1 eV on V) supercell, relaxed in a fixed cell", "program": "dft", "known_error": ""}, "notes": ["Those differ slightly, which adds to the error of any difference between the runs, and can by itself fail a check.", "It is in a ferromagnetic supercell of 128 atoms that repeats every 10.2 Å.", "With a U, the energy of elemental V has a shift that is fitted to measured formation enthalpies.", "In the compound the chemical potential of V is at most its element's, and wherever it is lower, the vacancy costs less by as much.", "Only the neutral defect was calculated, though in a crystal with a gap a charged one may cost less.", "An element's sites are numbered in the order in which the structure lists them.", "The remaining notes are on the crystal's structure and ground state.", "In our tests on oxides, the gap in r²SCAN with a U missed measured ones by 0.5 eV on average, and was about as often too wide as too narrow.", "r²SCAN+U can choose the wrong magnetic order, or give one to a crystal that really has none."], "structure": {"cell": {"a": 9.862, "b": 5.083, "c": 6.96, "beta": 109.14}, "sites": [["V", "2a", 0, 0, 0], ["V", "2b", 0.5, 0.5, 0], ["V", "4g", 0.1301, 0.495, 0.4082], ["V", "4g", 0.3662, 0.0032, 0.0916], ["O", "2e", 0, 0.1853, 0.25], ["O", "2f", 0.5, 0.2951, 0.25], ["O", "4g", 0.0781, 0.3413, 0.6357], ["O", "4g", 0.1992, 0.15, 0.0345], ["O", "4g", 0.3142, 0.3404, 0.4777], ["O", "4g", 0.4181, 0.1509, 0.863]], "relaxed_in": "r²SCAN+U (U = 1 eV on V)", "starting_structure": "a measured one from the Crystallography Open Database"}, "values": {"formation_energy_with_its_atom_put_in_its_element_eV": 4.22, "element_as": "V's fitted energy", "change_of_net_moment_muB": -5.0}, "ground_state": {"method": "r²SCAN+U", "program": "dft", "energy_above_hull_meV_per_atom": 0, "magnetic_order": "ferromagnetic"}, "notes_on_the_results": {"notes": ["Of the sites that DFT relaxed, the cheapest is V3.", "Relaxing moves the nearest atoms: 6 O by 0.15 Å outwards on average.", "The crystal's gap in r²SCAN+U is 0.56 eV, and the vacancy leaves 1.0 empty states in it, about 0.3 eV above the valence band.", "If V's charge in the crystal is +3, as was assumed, its vacancy leaves three holes. A U can hold them on single atoms, so relaxations were started with them on chosen atoms, and with none chosen. In the lowest, they go mainly to 1 V at 2.8 Å and 2 V at 3.5 Å from the empty site. The moment within those atoms' spheres is 0.9 to 1.0 μB, against 1.5 in the crystal. Every start ended in that state. No start put a lone hole on a single anion. Other placements may be lower.", "A learned potential (PET-OMat) gave DFT its first guesses, and found no other low minimum by pushing the atoms around this vacancy. Five further starting structures for DFT, on one of the sites, had a new bond or two between the vacancy's anions, or one anion moved into the empty site. Those gave no clearly lower form. Also relaxed: V1, 0.21 eV higher (its largest move is O's 0.25 Å); V4, 0.31 eV higher (its largest move is O's 0.31 Å); V2, 0.57 eV higher (its largest move is O's 0.22 Å)."]}, "run_times": {"this_property": ["The learned potential PET-OMat, relaxations of a supercell with a vacancy (127 atoms, 4 defect positions): 5.8 min on 16 vCPUs (AMD EPYC).", "r²SCAN+U relaxation in a fixed cell (127 atoms, 15 k-points, spin-polarised, 6 steps): 1.9 h on 16 vCPUs (AMD EPYC).", "r²SCAN+U relaxation in a fixed cell, 15 runs (127 atoms, 15 k-points, spin-polarised): from 8.9 min (8 steps) to 45 min (23 steps) on 16 vCPUs (AMD EPYC), summing to 6.1 h.", "r²SCAN+U single point, 2 runs (32 atoms, spin-polarised): 63 s (120 k-points) and 1.7 min (60 k-points) on 4 vCPUs.", "r²SCAN+U relaxation in a fixed cell, 18 runs (15 k-points, spin-polarised): from 9.5 min (128 atoms, 7 steps) to 64 min (127 atoms, 36 steps) on 16 vCPUs (AMD EPYC), summing to 11 h.", "r²SCAN+U single point (127 atoms, 30 k-points, spin-polarised): 9.2 min on 16 vCPUs (AMD EPYC).", "Together these used 309 vCPU-hours.", "Its runs, timed or not, include those on the perfect crystal, but not any shared ones behind its element's energy."]}}